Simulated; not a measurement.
{"formula": "Sr2In2Sn", "space_group": "C2/m", "property": "optical response and colour of a metal", "method": {"name": "r²SCAN", "program": "dft", "known_error": "In our tests on 21 metals, its reflectance near 633 nm missed the measured one by 4 percentage points in the median, but by 19 to 28 in copper, TiN and AuAl₂, and in an earlier test by 38 in VN."}, "notes": ["The spectrum is that of independent particles, without local fields or spin–orbit coupling. The free electrons' damping isn't calculated, but taken as 0.1 eV. The transitions between bands are smeared by 0.1 eV, and their lifetimes, which would smooth peaks and dips, are left out.", "A reflectance is a flat surface's at normal incidence, and the colour is that of its mirror reflection in daylight. They and ε are means over polarisations. The film is free-standing and has that mean ε, and the sunlight is AM1.5G. The sphere is far smaller than the wavelength, and a value for a range is a mean over photon energy.", "The lowest plasmon is taken as the first energy at which ε₁ rises through zero with an ε₂ under 2, or under 5 if that zero is sharp. The strongest peak of energy loss can lie far higher. Over 8 eV ε₁ often grazes zero, so the plasmon can be many eV wide, and another zero could have counted. Its energy hasn't been tested against measurement."], "structure": {"cell": {"a": 12.7, "b": 4.708, "c": 12.495, "beta": 115.97}, "sites": [["Sr", "4i", 0.0987, 0, 0.3953], ["Sr", "4i", 0.2889, 0, 0.8371], ["In", "4i", 0.0737, 0, 0.9432], ["In", "4i", 0.3767, 0, 0.3935], ["Sn", "4i", 0.4389, 0, 0.1918]], "relaxed_in": "r²SCAN", "starting_structure": "a calculated one from the Alexandria database"}, "values": {"unscreened_plasma_energy_of_free_electrons_eV": 2.6, "least_unscreened_plasma_energy_over_polarisations_eV": 1.23, "polarisation_of_plasmon_and_onset": "in the direction in which the crystal conducts best", "lowest_plasmon_eV": 10.78, "interband_onset_eV": null, "reflectance_percent": {"450 nm": 49, "550 nm": 50, "633 nm": 51, "650 nm": 51}, "permittivity_at_633_nm": {"ε1": 3.0, "ε2": 20}, "interband_ε2": {"0.5 eV": 16, "0.75 eV": 19, "1 eV": 17, "1.25 eV": 20, "1.5 eV": 20, "2 eV": 19, "3 eV": 13, "5 eV": 5.3}, "colour_CIELAB": {"L*": 76, "a*": 1, "b*": 1, "C*": 2}, "sunlight_absorbed_by_an_opaque_piece_percent": 50, "daylight_through_a_10_nm_film_percent": 26, "width_of_hyperbolic_range_eV": 0.32, "absorption_of_a_small_sphere_in_water_um2_per_um3": {"400 to 700 nm": 17, "700 to 1350 nm": 5.2}, "mean_interband_ε2_from_800_to_2500_nm": 19}, "ground_state": {"method": "r²SCAN", "program": "dft", "energy_above_hull_meV_per_atom": 98, "magnetic_order": "none"}, "notes_on_the_results": {"notes": ["The free electrons' plasma energy is 2.60 eV (3.7 along b, 2.3 at 11° from a and 1.2 at 37° from c). The plasmon is given for light polarised in the direction in which the crystal conducts best. That polarisation's ε₁ first rises through zero at 0.85 eV, but with an ε₂ of 13 that is too damped to count as a plasmon. The lowest zero that is sharp, or has little loss, is the plasmon at 10.78 eV.", "Up to 8 eV, the mean ε₂ of the transitions between bands has a local peak of 21 at 1.7 eV. For light polarised in the direction in which the crystal conducts best, the ε₂ of the transitions between bands is already over 1 at 0.3 eV, the lowest energy that is looked at, so no onset is given. A clear window, in which it stays under 1 just above the plasmon, is looked for only where the plasmon lies under 5 eV.", "At 633 nm, by axis, ε is −2.3 + 18i at 44° from c, 3.5 + 17i along b and 7.7 + 24i at 18° from a. Depending on the polarisation, the reflectance runs from 48 to 54%, a contrast of 6 points.", "The absorption of a small sphere of it in water has no strong, clear peak between 0.5 and 5 eV, but rises to 103 μm² per μm³ by 5 eV. The sphere's plasmon needs ε₁ near −3.5 and a small ε₂.", "From 0.3 eV, the lowest energy that is looked at, to 0.62 eV the crystal is hyperbolic: ε₁ is negative for one polarisation and positive for another, and in both larger in size than ε₂. The loss matters least at 0.44 eV, where ε is −49 + 22i along b and 32 + 17i perpendicular to the ab plane. Its upper end is set by the negative ε₁, and just beyond it ε is −13 + 13i along b."]}, "run_times": {"this_property": ["r²SCAN single point with independent-particle optics (10 atoms, 200 k-points, 100-point k-mesh for the optics, 171 bands, k·p interpolation between the k-points): 51 s on 16 vCPUs (AMD EPYC)."]}}